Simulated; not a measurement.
{"formula": "BaMgAgGe2", "space_group": "I-4m2", "property": "electron–phonon coupling and superconductivity", "method": {"name": "Harmonic phonons and their coupling to the electrons by linear response in r²SCAN, without spin–orbit coupling, and then the isotropic Eliashberg equations, with an assumed μ* of 0.13, the conventional value (arXiv:cond-mat/9604124), which we take at the phonons' root mean square energy", "program": "dft", "known_error": "In our tests on 39 superconductors it gave 0.3 to 5.5 times the measured transition temperature, and typically 1.3 times, on 20 its λ was typically 1.5 times the value inferred from experiment, and a few metals that hardly superconduct, or don't, got transitions of up to 12 K."}, "notes": ["The mesh of phonons stands for a supercell 11 Å wide. The electrons' smearing of 0.4 eV, with which the phonons were calculated, can hide a weak charge-density wave. For the sums over the Fermi surface, the phonons and their coupling were interpolated onto a much denser mesh.", "A transition temperature of zero means that none was found down to 0.1 K."], "caution": "Some of these results are doubtful; see the notes after them.", "structure": {"cell": {"a": 4.586, "c": 11.243}, "sites": [["Ba", "2a", 0, 0, 0], ["Mg", "2c", 0, 0.5, 0.25], ["Ag", "2d", 0, 0.5, 0.75], ["Ge", "4e", 0, 0, 0.3865]], "relaxed_in": "r²SCAN", "starting_structure": "a calculated one from the Open Quantum Materials Database"}, "values": {"electron_phonon_coupling_lambda": 0.25, "lambda_by_the_element_that_moves": {"Ba": 0.05, "Mg": 0.04, "Ag": 0.05, "Ge": 0.1}, "three_lowest_branches_share_of_lambda_percent": 23, "most_strongly_coupled_share_of_the_zone_that_gives_half_of_lambda_percent": 39, "superconducting_temperature_K": 0.0, "superconducting_temperature_at_other_mu_star_K": {"0.10": 0, "0.16": 0}, "superconducting_temperature_anisotropic_K": 0.0, "sommerfeld_coefficient_with_phonon_enhancement_mJ_per_K2_per_mol_of_formula_units": 3.9, "states_of_both_spins_at_fermi_level_per_eV_per_atom": 0.26, "plasma_energy_eV": 4.0, "root_mean_square_fermi_speed_1e6_m_per_s": 0.74, "coupling_weighted_logarithmic_mean_phonon_energy_meV": 13, "coupling_weighted_root_mean_square_phonon_energy_meV": 17, "lambda_times_mean_square_phonon_energy_meV2": 70, "phonon_energy_below_which_half_of_lambda_lies_meV": 13, "highest_phonon_energy_meV": 31}, "ground_state": {"method": "r²SCAN", "program": "dft", "energy_above_hull_meV_per_atom": 0, "magnetic_order": "none"}, "notes_on_the_results": {"notes": ["With an eighth of the points on the mesh for the Fermi surface, λ comes out within 1%. The full mesh's density of states is within 3% of the converged one. The phonons' own mesh wasn't refined. The phonons were calculated directly at none of the wavevectors that would double the primitive cell, so an instability there could be missed."]}, "run_times": {"this_property": ["r²SCAN single point, 2 runs (5 atoms): 6 s (75 k-points) and 17 s (864 k-points) on 4 vCPUs (Intel Xeon).", "r²SCAN relaxation (5 atoms, 400 k-points, 2 steps): 17 s on 4 vCPUs (Intel Xeon).", "r²SCAN DFPT electron–phonon coupling with its ground state, Boltzmann resistivity and Eliashberg equations (5 atoms, 243 k-points, 9-point q-mesh, 4,608-point fine k- and q-mesh): 24 min on 16 vCPUs (AMD EPYC).", "Together these used 6.4 vCPU-hours."]}}